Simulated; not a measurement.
{"formula": "BaAg2O4", "space_group": "I4_1/a", "property": "infrared spectrum", "method": {"name": "r²SCAN, from the harmonic vibrations at Γ and the Born charges", "program": "dft", "known_error": "In our tests of r²SCAN on 200 measured infrared and Raman lines of 41 crystals, half of the frequencies were within 1.6% and nine in ten within 7%, soft ones worst, but no intensity was compared with a measurement."}, "notes": ["By symmetry, the optical modes are 3Ag + 4Bg + 4Eg, seen in Raman spectra alone; 6Au + 6Eu, seen in infrared spectra alone; and 6Bu, seen in neither.", "Only a few kinds of bond are examined in naming a mode's motion, so it may also stretch others.", "The lines are at their harmonic, transverse frequencies. Stability away from Γ wasn't calculated. Intensities are areas, averaged over directions and for a mole of the formula as it's written. A relative one has the largest as 100, and is null where symmetry forbids the line. Brackets give the direction of the field that is absorbed. Only the main shares of the kinetic energy are given.", "The remaining notes are on the crystal's structure and ground state.", "In our tests on oxides and fluorides of Cu or Ag that is beyond divalent, the gap in r²SCAN was typically 45 to 65% narrower than HSE06's, which may itself be too wide."], "values": {"infrared_active_lines": 12, "strongest_line_cm-1": 582, "its_intensity_km_per_mol": 1205, "total_intensity_km_per_mol": 3136, "highest_polar_longitudinal_frequency_cm-1": 636, "lines": [{"frequency_cm-1": 102, "symmetry": "Au (∥ c)", "relative_intensity": 4, "raman_active": false, "kinetic_energy": "Ag 52%, Ba 41%"}, {"frequency_cm-1": 108, "symmetry": "Eg", "relative_intensity": null, "raman_active": true, "kinetic_energy": "Ba 97%"}, {"frequency_cm-1": 109, "symmetry": "Eu (⊥ c)", "relative_intensity": 10, "raman_active": false, "kinetic_energy": "Ba 62%, Ag 34%"}, {"frequency_cm-1": 119, "symmetry": "Bg", "relative_intensity": null, "raman_active": true, "kinetic_energy": "Ba 100%"}, {"frequency_cm-1": 122, "symmetry": "Bu", "relative_intensity": null, "raman_active": false, "kinetic_energy": "Ag 83%, O 17%"}, {"frequency_cm-1": 135, "symmetry": "Au (∥ c)", "relative_intensity": 0, "raman_active": false, "kinetic_energy": "Ag 73%, Ba 24%"}, {"frequency_cm-1": 139, "symmetry": "Bu", "relative_intensity": null, "raman_active": false, "kinetic_energy": "Ag 90%"}, {"frequency_cm-1": 140, "symmetry": "Eu (⊥ c)", "relative_intensity": 0, "raman_active": false, "kinetic_energy": "Ag 91%"}, {"frequency_cm-1": 156, "symmetry": "Au (∥ c)", "relative_intensity": 0, "raman_active": false, "kinetic_energy": "Ag 73%, O 25%"}, {"frequency_cm-1": 186, "symmetry": "Ag", "relative_intensity": null, "raman_active": true, "kinetic_energy": "O 100%"}, {"frequency_cm-1": 217, "symmetry": "Eu (⊥ c)", "relative_intensity": 4, "raman_active": false, "kinetic_energy": "Ag 79%, O 17%"}, {"frequency_cm-1": 223, "symmetry": "Eg", "relative_intensity": null, "raman_active": true, "kinetic_energy": "O 98%"}, {"frequency_cm-1": 251, "symmetry": "Bg", "relative_intensity": null, "raman_active": true, "kinetic_energy": "O 100%"}, {"frequency_cm-1": 283, "symmetry": "Bu", "relative_intensity": null, "raman_active": false, "kinetic_energy": "Ag 93%"}, {"frequency_cm-1": 289, "symmetry": "Eu (⊥ c)", "relative_intensity": 14, "raman_active": false, "kinetic_energy": "O 89%"}, {"frequency_cm-1": 313, "symmetry": "Au (∥ c)", "relative_intensity": 7, "raman_active": false, "kinetic_energy": "O 88%"}, {"frequency_cm-1": 321, "symmetry": "Bu", "relative_intensity": null, "raman_active": false, "kinetic_energy": "O 89%"}, {"frequency_cm-1": 404, "symmetry": "Bg", "relative_intensity": null, "raman_active": true, "kinetic_energy": "O 100%"}, {"frequency_cm-1": 413, "symmetry": "Eg", "relative_intensity": null, "raman_active": true, "kinetic_energy": "O 100%"}, {"frequency_cm-1": 458, "symmetry": "Ag", "relative_intensity": null, "raman_active": true, "kinetic_energy": "O 100%"}, {"frequency_cm-1": 498, "symmetry": "Bu", "relative_intensity": null, "raman_active": false, "kinetic_energy": "O 90%", "motion": "stretches Ag–O"}, {"frequency_cm-1": 510, "symmetry": "Eu (⊥ c)", "relative_intensity": 43, "raman_active": false, "kinetic_energy": "O 81%, Ag 19%", "motion": "stretches Ag–O"}, {"frequency_cm-1": 533, "symmetry": "Au (∥ c)", "relative_intensity": 3, "raman_active": false, "kinetic_energy": "O 78%, Ag 22%", "motion": "stretches Ag–O"}, {"frequency_cm-1": 533, "symmetry": "Ag", "relative_intensity": null, "raman_active": true, "kinetic_energy": "O 100%", "motion": "stretches Ag–O"}, {"frequency_cm-1": 548, "symmetry": "Eg", "relative_intensity": null, "raman_active": true, "kinetic_energy": "O 100%", "motion": "stretches Ag–O"}, {"frequency_cm-1": 569, "symmetry": "Bg", "relative_intensity": null, "raman_active": true, "kinetic_energy": "O 100%", "motion": "stretches Ag–O"}, {"frequency_cm-1": 582, "symmetry": "Au (∥ c)", "relative_intensity": 100, "raman_active": false, "kinetic_energy": "O 83%, Ag 17%", "motion": "stretches Ag–O"}, {"frequency_cm-1": 587, "symmetry": "Eu (⊥ c)", "relative_intensity": 74, "raman_active": false, "kinetic_energy": "O 84%, Ag 16%", "motion": "stretches Ag–O"}, {"frequency_cm-1": 594, "symmetry": "Bu", "relative_intensity": null, "raman_active": false, "kinetic_energy": "O 88%", "motion": "stretches Ag–O"}]}, "structure": {"origin_choice": 2, "cell": {"a": 6.41, "c": 10.29}, "sites": [["Ag", "8c", 0, 0, 0], ["Ba", "4b", 0, 0.25, 0.625], ["O", "16f", 0.1413, 0.0159, 0.8267]], "relaxed_in": "r²SCAN", "starting_structure": "a calculated one from the Open Quantum Materials Database"}, "ground_state": {"method": "r²SCAN", "program": "dft", "energy_above_hull_meV_per_atom": 0, "magnetic_order": "none"}, "notes_on_the_results": {"notes": ["The Born charges, as means over directions and each element's atoms, are 2.04 for Ag, 2.83 for Ba and −1.73 for O. A line's dipole needn't follow from the mean Born charges, since their principal values run from 0.39 to 3.23 for Ag and from −2.84 to −1.09 for O."]}, "run_times": {"this_property": ["r²SCAN DFPT Γ-point phonons, permittivity and Born charges with their ground state (14 atoms, 5×5×5 k-mesh, further k-points of its own for the field's response): 41 s on 16 vCPUs (AMD EPYC)."]}}